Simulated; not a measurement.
{"capacitor": "A film of tetragonal (P4₂/nmc) Hf₀.₅Zr₀.₅O₂ (100), 8 cation planes thick, at the polar bulk's lattice, between O-ended IrO₂(100) electrodes", "model": "It's a periodic stack at 0 K, which starts as one domain with abrupt, coherent interfaces, though the search may move their outermost anions. One slab of the electrode joins the film's top to the next image's bottom, which shorts the capacitor. The cell's area is 79.2 Å², each plane has 6 of the film's cations, and the electrodes are strained onto it. The alloy is one ordered arrangement, with the same composition in every layer, so its gap can differ from a random alloy's. Below, the bulk is a crystal that is held at the film's lattice in the plane, and relaxed across it. Unless a change is named, the film starts stoichiometric, with each face ending in half of a plane of O, one for each outermost cation. The face's indices are those of the fluorite's cube, and the fourfold axis lies in the plane, along the polar bulk's long axis. Polarisation is counted from the cubic fluorite's, with every O kept between its two planes of cations.", "method": "Plane-wave PAW DFT in VASP 6.6.1 at 520 eV, with 2 irreducible k-points, Gaussian smearing of 0.15 eV and no spin. For each face the learned potential PET-MAD proposed structures, from a basin-hopping search of the registry and the outermost atoms' places, at one orientation of the electrode. Where it found several low ones, they were ranked by three DFT steps each, in a film of 6 cation planes whose middle was held as in the bulk. The whole stack's atoms and its third cell vector were then relaxed in r²SCAN+rVV10, with PET-MAD proposing the steps. Every other method is a single point on that structure. A barrier is the distance from the Fermi level to the film's band edge, extrapolated to its outermost cations along the straight line of the electrostatic potential at its middle's atoms, whose slope is the field. In a polar (001) fluorite that line is fitted with a tail from each face, which falls to 31% a plane, so its field is the one that the middle would have without the faces' distortions. r²SCAN+rVV10's edges are those of a crystal that repeats the film's middle, on a Γ-centred mesh and without spin–orbit coupling. Each other method's edges are those, moved by its difference from r²SCAN+rVV10 in the bulk. r²SCAN+rVV10, PBEsol, LDA and RPBE, whose gaps are too small, are each self-consistent in the whole stack, as is TASK, whose gap is wider. The values with HSE06's edges keep r²SCAN+rVV10's potential and Fermi level in the stack. The polarisation is the Berry phase of the crystal that repeats the middle, and the displacement field adds the electrons' response to the film's field, by PBEsol's optical permittivity. A layer's offset is null where it lacks a fifth or more of the bulk's anions. A contact is a pair within 1.2 times the sum of its covalent radii, and isn't a bond where anions lie between two metals.", "known_errors": "These ideal interfaces miss our marks against measured ones, which are rough, oxidised and full of defects. Our 52 barriers with HSE06's edges are a mean of 0.6 eV (28%) off, counting three that we couldn't calculate as wholly wrong, and their changes between electrodes 0.47 eV (94%), with 71% of signs right. In GaN the Fermi level always came out too near the valence band, by up to 1.2 eV. In our own tests, HSE06 in the whole stack differed from its edges alone by a mean of 0.15 eV, and by up to 0.7 (25%). An electrode twice as thick moved two stacks' barriers by up to 0.07 eV (3%), and Quantum ESPRESSO matched VASP's PBEsol barriers to a mean of 0.01 eV (under 1%). These energies have no measured values to be checked against. Faces of nearly the same energy can have very different barriers, and the search can miss a lower one. Between HfO₂, Hf₀.₅Zr₀.₅O₂ and ZrO₂ on one electrode, beyond the usual shift between those films, 30% of the barriers differed by over 0.25 eV (14% of their mean), and the worst by 2.5 eV, which can reverse the change on switching. So such a difference may come from the face that was found, and not from the film or electrode.", "numerical_checks": "The relaxation took 5 DFT points, and left a largest force of 0.022 eV/Å. A single point with spin ended with moments of up to 0.24 µB, on Ir, and an energy 0.031 eV a cell lower. A finer k-mesh moves PBEsol's barriers by up to 0.002 eV (0.0% of its gap), and the voltage across the film from -0.002 to -0.003 V. Spin moves r²SCAN+rVV10's barriers by up to 0.006 eV (0.1% of its gap), and the voltage across the film from -0.004 to -0.003 V.", "the_film's_bulk": {"lattice": "held at the film's in the plane", "atoms_in_its_cell": 12, "that_cell's_r²SCAN+rVV10_edges_A": [5.245, 5.035, 5.057], "angles_deg": [90.0, 90.0, 90.0], "gaps_eV": {"r²SCAN+rVV10": 4.86, "PBEsol": 4.27, "LDA": 4.22, "RPBE": 4.38, "TASK": 5.58, "HSE06": 6.0}, "the_polar_phase's_r²SCAN+rVV10_polarisation_across_the_film_uC_per_cm2": 54.7, "its_PBEsol_optical_permittivity": 5.22}, "the_electrodes": {"crystal": "rutile IrO₂", "face": "O-ended IrO₂(100)", "r²SCAN+rVV10_bulk_a_b_c_A": [4.493, 4.493, 3.176], "principal_strains_to_fit_the_film_percent": [-2.9, -4.7], "atomic_planes": 15, "atoms_in_its_first_plane": {"O": 6}}, "against_the_polar_film": {"about": "Both capacitors have the same atoms and the polar bulk's lattice in the plane, and each has its own lowest interfaces.", "this_film": "It stays tetragonal.", "the_polar_film": "It stays polar, with 58% of the bulk's polarisation across its middle, though at a face it became distorted.", "energy_over_the_polar_capacitor_meV_per_formula_unit": {"r²SCAN+rVV10": -17.0, "PBEsol": -16.0, "LDA": -20.0, "RPBE": -5.0, "the_methods_agree_in_sign": "yes", "PBEsol_on_a_finer_k-mesh": -16.0, "r²SCAN+rVV10_with_spin": -15.0}, "the_same_for_the_bulk_crystals_in_that_plane_meV_per_formula_unit": {"r²SCAN+rVV10": 63.0, "PBEsol": 60.0, "LDA": 57.0, "RPBE": 64.0}, "what_the_two_interfaces_and_the_field_add_to_that_difference_J_per_m2": {"r²SCAN+rVV10": -0.77, "PBEsol": -0.73, "LDA": -0.75, "RPBE": -0.67}}, "the_film": {"outcome": "It stays tetragonal.", "between_the_outermost_cation_planes_A": 17.65, "barriers_at_the_bottom_and_top_eV": {"HSE06's edges on r²SCAN+rVV10's line-up": {"for_electrons": [3.1, 3.1], "for_holes": [2.75, 2.76]}, "r²SCAN+rVV10": {"for_electrons": [2.66, 2.66], "for_holes": [2.05, 2.06]}, "PBEsol": {"for_electrons": [2.21, 2.2], "for_holes": [1.92, 1.92]}, "LDA": {"for_electrons": [2.16, 2.15], "for_holes": [1.92, 1.92]}, "RPBE": {"for_electrons": [2.3, 2.3], "for_holes": [1.93, 1.93]}, "TASK": {"for_electrons": [3.16, 3.16], "for_holes": [2.27, 2.27]}, "PBEsol_on_a_finer_k-mesh": {"for_electrons": [2.21, 2.2], "for_holes": [1.92, 1.92]}, "r²SCAN+rVV10_with_spin": {"for_electrons": [2.66, 2.65], "for_holes": [2.06, 2.06]}}, "upward_field_in_the_film_MV_per_cm": {"r²SCAN+rVV10": 0.0, "PBEsol": 0.0, "LDA": 0.0, "RPBE": 0.0, "TASK": 0.0}, "r²SCAN+rVV10_in_the_middle": {"upward_polarisation_of_its_structure_at_no_field_uC_per_cm2": -0.1, "upward_displacement_field_uC_per_cm2": -0.1, "strain_across_the_film_percent": 0.0}, "r²SCAN+rVV10_cation_planes_from_the_bottom": {"height_A": [0.0, 2.47, 5.03, 7.56, 10.09, 12.62, 15.18, 17.65], "cations'_offset_above_their_layer's_anions_A": [null, -0.02, 0.0, 0.0, 0.0, -0.01, 0.02, null], "that_offset_in_the_bulk_A": [0.0, 0.0, 0.0, 0.0, 0.0, 0.0, 0.0, 0.0], "states_at_the_Fermi_level_per_eV_and_cation": [0.041, 0.0027, 0.00022, 1.9e-05, 1.8e-05, 0.00022, 0.0026, 0.04], "cations'_mean_Bader_charge_e": [2.64, 2.67, 2.67, 2.67, 2.67, 2.67, 2.67, 2.64]}, "r²SCAN+rVV10_interfaces": {"bottom": {"outermost_cations_to_the_electrode's_first_plane_A": 1.67, "that_plane's_buckling_A": 0.36, "outermost_non-metals'_heights_beyond_those_cations_A": {"O": [0.96, 0.98, 1.04, 1.08, 1.1, 1.15]}, "contacts_from_the_film_to_the_electrode": [{"pair": "O–Ir", "per_nm2": 7.6, "shortest_and_mean_A": [1.95, 1.99]}, {"pair": "Zr–O", "per_nm2": 3.8, "shortest_and_mean_A": [2.05, 2.16]}, {"pair": "Hf–O", "per_nm2": 5.0, "shortest_and_mean_A": [2.11, 2.21]}, {"pair": "Hf–Ir", "per_nm2": 7.6, "shortest_and_mean_A": [2.8, 3.35]}, {"pair": "Zr–Ir", "per_nm2": 7.6, "shortest_and_mean_A": [2.9, 3.43]}], "the_film_is_reconstructed_here": "Its atoms under the outermost cations lie up to 0.5 Å from the bulk's sites.", "Bader_charge_of_the_electrode's_nearer_half_e_per_nm2": -1.27, "outermost_non-metals'_mean_Bader_charges_e": {"O": -1.13}, "search": "PET-MAD relaxed 192 structures, and DFT tried 4. In J/m² over the chosen one they had 0.01, 0.01, 0.00, 0.10 in r²SCAN+rVV10, roughly, and -0.01, -0.01, 0.00, 0.07 on PET-MAD."}, "top": {"outermost_cations_to_the_electrode's_first_plane_A": 1.66, "that_plane's_buckling_A": 0.35, "outermost_non-metals'_heights_beyond_those_cations_A": {"O": [0.95, 0.98, 1.04, 1.08, 1.11, 1.15]}, "contacts_from_the_film_to_the_electrode": [{"pair": "O–Ir", "per_nm2": 7.6, "shortest_and_mean_A": [1.96, 1.99]}, {"pair": "Hf–O", "per_nm2": 3.8, "shortest_and_mean_A": [2.05, 2.15]}, {"pair": "Zr–O", "per_nm2": 6.3, "shortest_and_mean_A": [2.1, 2.33]}, {"pair": "Zr–Ir", "per_nm2": 8.8, "shortest_and_mean_A": [2.77, 3.39]}, {"pair": "Hf–Ir", "per_nm2": 7.6, "shortest_and_mean_A": [2.91, 3.46]}], "the_film_is_reconstructed_here": "Its atoms under the outermost cations lie up to 0.5 Å from the bulk's sites.", "Bader_charge_of_the_electrode's_nearer_half_e_per_nm2": -1.28, "outermost_non-metals'_mean_Bader_charges_e": {"O": -1.13}, "search": "PET-MAD relaxed 192 structures, and DFT tried 4. In J/m² over the chosen one they had 0.00, 0.02, 0.00, 0.08 in r²SCAN+rVV10, roughly, and -0.00, -0.00, 0.00, 0.04 on PET-MAD."}}, "r²SCAN+rVV10_structure": {"formula": "O156Hf24Zr24Ir30", "cell_A": [[5.245, 0.0, 0.0], [0.005, 15.105, 0.0], [-0.06, 6.899, 32.368]], "only_these_atoms_are_printed": "those from 0.7 Å inside the outermost cations' planes to 3.7 Å outside", "atoms_x_y_z_A": "O 2.14 9.72 -3.60; O 0.46 12.24 -3.57; O 3.79 7.18 -3.50; O 3.94 14.75 -3.45; O 2.06 2.12 -3.43; O 0.26 4.65 -3.40; Ir 0.53 10.44 -2.78; Ir 2.23 8.01 -2.64; Ir 4.16 12.98 -2.63; Ir 2.31 0.34 -2.58; Ir 0.44 2.86 -2.57; Ir 3.89 5.45 -2.56; O 4.18 11.16 -1.80; O 0.59 8.73 -1.79; O 2.55 13.65 -1.69; O 0.66 1.05 -1.68; O 2.25 6.24 -1.61; O 4.14 3.71 -1.44; O 3.32 8.85 -1.15; O 1.37 10.97 -1.10; O 0.04 13.52 -1.08; O 1.46 3.60 -1.04; O 4.68 6.34 -0.98; O 3.36 0.94 -0.96; Hf 4.90 10.04 -0.16; Zr 2.05 12.50 -0.08; Hf 5.03 0.09 -0.01; Hf 0.28 4.86 0.04; Zr 2.86 2.61 0.09; Zr 2.89 7.38 0.11; Hf 5.03 2.77 17.50; Hf 5.00 7.53 17.53; Zr 2.31 5.28 17.67; Hf 0.60 12.76 17.69; Zr 2.88 10.06 17.70; Zr 2.96 0.14 17.82; O 3.26 3.81 18.60; O 4.57 9.19 18.63; O 1.18 6.63 18.70; O 2.62 11.76 18.73; O 1.25 14.28 18.76; O 4.59 1.34 18.80; O 3.78 6.48 19.11; O 0.44 3.93 19.20; O 0.10 11.62 19.32; O 2.02 9.13 19.37; O 2.07 1.44 19.44; O 3.72 14.10 19.46; Ir 4.03 4.73 20.19; Ir 2.23 7.32 20.23; Ir 0.36 9.82 20.23; Ir 3.74 12.30 20.28; Ir 0.43 2.17 20.28; Ir 2.12 14.83 20.43; O 2.41 5.52 21.05; O 0.61 8.06 21.09; O 3.97 10.52 21.10; O 4.13 3.00 21.14; O 2.20 13.03 21.22; O 0.51 0.45 21.25"}}, "run_times": ["r²SCAN+rVV10 relaxation of the film's bulk crystal in VASP, 2 runs (12 atoms): 623 to 974 s each on 32 vCPUs (AMD EPYC).", "r²SCAN+rVV10, PBEsol, LDA, RPBE, TASK band edges of the film's bulk crystal in VASP, 2 runs (12 atoms): 110 to 172 s each on 32 vCPUs (AMD EPYC).", "HSE06 band edges of the film's bulk crystal in VASP, 2 runs (12 atoms): 2,856 to 3,103 s each on 32 vCPUs (AMD EPYC).", "r²SCAN+rVV10 Berry phases and PBEsol optical permittivity of the film's bulk crystal in VASP (12 atoms): 1,084 s on 32 vCPUs (AMD EPYC).", "r²SCAN+rVV10 relaxation of an electrode's bulk crystal in VASP (6 atoms): 997 s on 16 vCPUs (AMD EPYC).", "search for an interface's structure with the learned potential PET-MAD, 4 runs (162 atoms): 953 to 1,416 s each on 32 vCPUs (AMD EPYC, Intel Xeon).", "first relaxation of a capacitor with the learned potential PET-MAD, 16 runs (198 to 234 atoms): 18 to 46 s each on 8 vCPUs (AMD EPYC, Intel Xeon).", "r²SCAN+rVV10 relaxation of a capacitor in VASP, with steps from PET-MAD, 17 runs (198 to 234 atoms): 1,757 to 6,908 s each on 32 vCPUs (AMD EPYC, Intel Xeon).", "r²SCAN+rVV10 single point of a capacitor in VASP, with Bader charges by critic2, 2 runs (234 atoms): 1,632 to 1,842 s each on 32 vCPUs (AMD EPYC).", "PBEsol, LDA, RPBE single points of a capacitor in VASP, 2 runs (234 atoms): 1,470 to 2,203 s each on 32 vCPUs (Intel Xeon).", "PBEsol single point of a capacitor in VASP, 2 runs (234 atoms): 2,256 to 2,792 s each on 32 vCPUs (AMD EPYC).", "r²SCAN+rVV10 single point of a capacitor with spin in VASP, 2 runs (234 atoms): 3,053 to 4,325 s each on 32 vCPUs (AMD EPYC).", "TASK single point of a capacitor in VASP, 2 runs (234 atoms): 2,068 to 2,361 s each on 32 vCPUs (AMD EPYC).", "r²SCAN+rVV10 band edges and Berry phase of a crystal that repeats the film's middle in VASP, 2 runs (12 atoms): 72 to 101 s each on 32 vCPUs (AMD EPYC, Intel Xeon).", "tighter r²SCAN+rVV10 single point of a capacitor with spin in VASP (234 atoms): 7,747 s on 32 vCPUs (AMD EPYC)."]}